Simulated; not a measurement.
{"formula": "MnAl2TeO8", "space_group": "Cmmm", "property": "electronic permittivity and Born charges", "method": {"name": "HSE06 perturbation theory, with the ions held, on the structure from r²SCAN+U (U = 1.7 eV on Mn), in its magnetic order and averaged over that order's domains", "program": "dft", "known_error": "In our tests of HSE06 on 15 magnetic insulators, beside four in which it gave no value or didn't finish, the electronic permittivity was typically 6% from the measured one, and no crystal's mean error was much over 10%, except in two compounds of Eu, whose values were 20 and 51% too high."}, "notes": ["The indices and the reflectance, at normal incidence, hold well below the gap and above the vibrations, and the polarisability is by Clausius and Mossotti's relation. A single permittivity is a mean over directions, and the single index and the reflectance follow from the mean electronic permittivity. The principal indices are listed lowest first, and the birefringence is their spread.", "Tensors have x along a and y in the plane of a and b, and a Born tensor is that of the atom at its site's listed position, with a row for each direction of the field. An element's sites are numbered in the structure's order.", "The structure's stability wasn't tested in HSE06.", "The values leave out spin–orbit coupling.", "The remaining notes are on the crystal's structure and ground state.", "In our tests on oxides, the gap in r²SCAN with a U missed measured ones by 0.5 eV on average, and was about as often too wide as too narrow.", "r²SCAN+U can choose the wrong magnetic order, or give one to a crystal that really has none."], "structure": {"cell": {"a": 6.172, "b": 6.412, "c": 5.829}, "sites": [["Mn", "2a", 0, 0, 0], ["Al", "4l", 0, 0.5, 0.2395], ["Te", "2d", 0, 0, 0.5], ["O", "4g", 0.3037, 0, 0], ["O", "4h", 0.3097, 0, 0.5], ["O", "8n", 0, 0.1951, 0.2498]], "relaxed_in": "r²SCAN+U (U = 1.7 eV on Mn)", "starting_structure": "a calculated one from the Alexandria database"}, "values": {"electronic_permittivity": 4.45, "refractive_index": 2.11, "principal_refractive_indices": [1.91, 2.189, 2.217], "birefringence": 0.307, "reflectance_below_the_gap": 0.127, "electronic_polarisability_Å3_per_formula_unit": 14.7, "electronic_permittivity_tensor": [[4.79, 0, 0], [0, 3.65, 0], [0, 0, 4.91]], "born_charges_e": [{"site": "Mn", "mean": 4.13, "tensor": [[4.8, 0, 0], [0, 2.52, 0], [0, 0, 5.06]]}, {"site": "Al", "mean": 3.61, "tensor": [[3.9, 0, 0], [0, 3.89, 0], [0, 0, 3.04]]}, {"site": "Te", "mean": 5.26, "tensor": [[5.09, 0, 0], [0, 3.4, 0], [0, 0, 7.28]]}, {"site": "O1", "mean": -2.28, "tensor": [[-3.98, 0, 0], [0, -1.26, 0], [0, 0, -1.59]]}, {"site": "O2", "mean": -2.15, "tensor": [[-2.78, 0, 0], [0, -1.4, 0], [0, 0, -2.27]]}, {"site": "O3", "mean": -1.94, "tensor": [[-1.04, 0, 0], [0, -2.09, -0.2], [0, -0.49, -2.68]]}]}, "ground_state": {"method": "r²SCAN+U", "program": "dft", "energy_above_hull_meV_per_atom": 40, "magnetic_order": "antiferromagnetic"}, "run_times": {"this_property": ["HSE06 single point (24 atoms, 24 k-points, spin-polarised): 24 s on 16 vCPUs (AMD EPYC).", "HSE06 DFPT permittivity and Born charges with their ground state (24 atoms, 24 k-points, further k-points of its own for the field's response, spin-polarised): 5.8 min on 32 vCPUs (AMD EPYC).", "Together these used 3.2 vCPU-hours."]}}